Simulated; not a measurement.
{"formula": "Ca3PtAu", "space_group": "P2_1/c", "property": "orbital make-up of the electronic states", "method": {"name": "r²SCAN, with Löwdin's projections of the states", "program": "our DFT code", "known_error": "In our tests on 61 crystals, our DFT code and VASP agreed within 0.05 eV on a centre and 1 point on a share nine times in ten, but another choice of orbitals often changes a share by 10 to 60% of itself, and typically moves a centre by 0.1 eV, or by 0.3 for an early metal's d and 0.7 for a metal's p."}, "notes": ["Our DFT code projects the states on free atoms' orbitals, made orthogonal by Löwdin's method, and our own script averages over energy, so counts and shares are approximate.", "A shell's centre is the mean energy of the middle 80% of its filled states, over all its element's atoms, and its marks are the means around their 10% and 90% points. Its count includes its share of the bonds, so a formally empty shell has one too.", "Energies are from the Fermi level, and states are counted down to −12 eV. A shell may have gaps between its marks, so its centre is a mean and needn't be a level. Weight in a distant band can pull a mark far out, and the centre too.", "Densities of states are of both spins, and are converged to about 5%, except beside narrow peaks and in dips. Those at the Fermi level are averaged over about 0.1 eV, so beside a steep edge they take in its tail.", "The empty d shell of Ca is projected on for the shares, and not for the counts.", "The d shell of Ca is wide enough to take in part of the neighbours' states, so its weight at the Fermi level can be too high.", "These states are calculated without spin–orbit coupling, which would split Au 5d and Pt 5d."], "caution": "Some of these results are doubtful; see the notes after them.", "values": {"filled_shells": {"Pt 5d": {"electrons_per_atom": 9.5, "centre_eV": -3.01, "lower_mark_eV": -3.8, "upper_mark_eV": -2.2}, "Au 5d": {"electrons_per_atom": 9.9, "centre_eV": -4.8, "lower_mark_eV": -5.1, "upper_mark_eV": -4.4}}, "states_at_the_fermi_level_per_eV_per_atom": 0.5, "mean_states_per_eV_per_atom_in_ranges_from_the_fermi_level": {"−1.5 to 0 eV": 0.38, "−0.3 to 0 eV": 0.45, "0 to 0.3 eV": 0.58, "0 to 1.5 eV": 0.71}, "shares_at_the_fermi_level_percent": {"Ca 3d": 47, "Pt 5d": 4, "Au 5d": 1, "the rest": 48}, "states_at_the_fermi_level_per_eV_per_atom_of_its_element": {"Ca 3d": 0.39, "Pt 5d": 0.099, "Au 5d": 0.031}}, "structure": {"cell": {"a": 8.876, "b": 7.514, "c": 8.297, "beta": 103.31}, "sites": [["Ca", "4e", 0.0504, -0.0001, 0.2093], ["Ca", "4e", 0.2767, 0.1438, 0.5946], ["Ca", "4e", 0.3538, 0.6902, 0.4765], ["Pt", "4e", 0.0596, 0.6769, 0.0197], ["Au", "4e", 0.4189, 0.0461, 0.2966]], "relaxed_in": "r²SCAN", "starting_structure": "a calculated one from the Alexandria database"}, "ground_state": {"method": "r²SCAN", "program": "our DFT code", "energy_above_hull_meV_per_atom": 36, "magnetic_order": "none"}, "notes_on_the_results": {"notes": ["Within 1.5 eV of the Fermi level the density of states, per eV and atom and averaged over about 0.1 eV, is highest (0.87) at the upper end of that range. Within 1.5 eV of the Fermi level it is lowest (0.27) at the lower end of that range.", "The rest of the states lies in shells that aren't named, such as most elements' outer s, or in no orbital, as between the atoms. At the Fermi level it is so large that the named shells are a poor description. Most metals' empty p shells aren't projected on, so their neighbours' counts and shares take in part of that weight."]}, "run_times": {"this_property": ["Our DFT code, r²SCAN single point with density of states, 2 runs (20 atoms, 100 k-points, 576-point k-mesh for the density of states): 2.4 to 3.3 min each on 16 vCPUs (Intel Xeon).", "Of these, the runs added for the analysis of the shells (methods run: r²SCAN) used 38 vCPU-minutes.", "Of these, the runs added for the analysis of the Fermi level (methods run: r²SCAN) used 53 vCPU-minutes.", "A calculation may also rest on runs that weren't added for it."]}}